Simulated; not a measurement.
{"formula": "C17H13CoN2Se2", "space_group": "P-1", "property": "orbital make-up of the electronic states", "method": {"name": "r²SCAN+rVV10, with Löwdin's projections of the states", "program": "our DFT code", "known_error": "In our tests on 61 crystals, our DFT code and VASP agreed within 0.05 eV on a centre and 1 point on a share nine times in ten, but another choice of orbitals often changes a share by 10 to 60% of itself, and typically moves a centre by 0.1 eV, or by 0.3 for an early metal's d and 0.7 for a metal's p."}, "notes": ["Our DFT code projects the states on free atoms' orbitals, made orthogonal by Löwdin's method, and our own script averages over energy, so counts and shares are approximate.", "A shell's centre is the mean energy of the middle 80% of its filled states, over all its element's atoms, and its marks are the means around their 10% and 90% points. Its count includes its share of the bonds, so a formally empty shell has one too.", "Energies are from the valence-band top, and states are counted down to −12 eV. A shell may have gaps between its marks, so its centre is a mean and needn't be a level. Weight in a distant band can pull a mark far out, and the centre too.", "The shares of the highest filled and the lowest empty state are means over any states that are degenerate with them. Those within 0.3 eV can differ, since a flatter band nearby can outweigh that state.", "The rest of the states lies in shells that aren't named, such as most elements' outer s, or in no orbital, as between the atoms. Most metals' empty p shells aren't projected on, so their neighbours' counts and shares take in part of that weight.", "These states are calculated without spin–orbit coupling, which would split Se 4p."], "caution": "Some of these results are doubtful; see the notes after them.", "structure": {"cell": {"a": 8.075, "b": 9.096, "c": 10.771, "alpha": 85.94, "beta": 68.96, "gamma": 87.48}, "sites": [["N", "2i", 0.0905, 0.3083, 0.1653], ["N", "2i", 0.3305, 0.6039, 0.9313], ["H", "2i", 0.0079, 0.9554, 0.5856], ["H", "2i", 0.0773, 0.4176, 0.6528], ["H", "2i", 0.1043, 0.9641, 0.0886], ["H", "2i", 0.1493, 0.9208, 0.8534], ["H", "2i", 0.2106, 0.182, 0.5071], ["H", "2i", 0.2102, 0.7693, 0.2216], ["H", "2i", 0.3113, 0.9803, 0.3013], ["H", "2i", 0.2097, 0.4085, 0.8499], ["H", "2i", 0.3302, 0.3381, 0.0138], ["H", "2i", 0.3614, 0.5457, 0.1104], ["H", "2i", 0.4209, 0.0267, 0.6149], ["H", "2i", 0.4214, 0.1687, 0.8278], ["H", "2i", 0.4844, 0.1281, 0.0909], ["Co", "2i", 0.4374, 0.3408, 0.5924], ["C", "2i", 0.0027, 0.7727, 0.7243], ["C", "2i", 0.0734, 0.1081, 0.3265], ["C", "2i", 0.1655, 0.3334, 0.6713], ["C", "2i", 0.1648, 0.8621, 0.0455], ["C", "2i", 0.251, 0.072, 0.2617], ["C", "2i", 0.1897, 0.7271, 0.6564], ["C", "2i", 0.1881, 0.8378, 0.9153], ["C", "2i", 0.2339, 0.2071, 0.5959], ["C", "2i", 0.2258, 0.7555, 0.119], ["C", "2i", 0.2341, 0.3275, 0.7764], ["C", "2i", 0.2595, 0.27, 0.1027], ["C", "2i", 0.2689, 0.7055, 0.861], ["C", "2i", 0.3083, 0.6296, 0.057], ["C", "2i", 0.2992, 0.6805, 0.722], ["C", "2i", 0.3463, 0.1533, 0.1462], ["C", "2i", 0.3468, 0.1262, 0.6517], ["C", "2i", 0.3472, 0.2013, 0.7641], ["Se", "2i", 0.2599, 0.72, 0.4697], ["Se", "2i", 0.4819, 0.4231, 0.3729]], "relaxed_in": "r²SCAN+rVV10", "starting_structure": "a measured one from the Crystallography Open Database"}, "values": {"filled_shells": {"N 2p": {"electrons_per_atom": 3.5, "centre_eV": -4.15, "lower_mark_eV": -9.5, "upper_mark_eV": -1.6}, "H 1s": {"electrons_per_atom": 0.7, "centre_eV": -7.1, "lower_mark_eV": -10.4, "upper_mark_eV": -4.6}, "Co 3d": {"electrons_per_atom": 7.7, "centre_eV": -1.81, "lower_mark_eV": -3.8, "upper_mark_eV": -0.6}, "C 2p": {"electrons_per_atom": 2.7, "centre_eV": -5.76, "lower_mark_eV": -10.0, "upper_mark_eV": -2.2}, "Se 4p": {"electrons_per_atom": 4.1, "centre_eV": -2.93, "lower_mark_eV": -5.9, "upper_mark_eV": -0.5}}, "shares_within_0.3_eV_of_the_valence_band_top_percent": {"Se 4p": 45, "C 2p": 29, "Co 3d": 20, "N 2p": 2, "the rest": 4}, "shares_within_0.3_eV_of_the_conduction_band_bottom_percent": {"C 2p": 38, "Co 3d": 35, "Se 4p": 20, "N 2p": 3, "the rest": 4}, "shares_of_the_highest_filled_state_percent": {"Se 4p": 47, "C 2p": 29, "Co 3d": 19, "N 2p": 2, "the rest": 4}, "shares_of_the_lowest_empty_state_percent": {"C 2p": 42, "Co 3d": 32, "Se 4p": 16, "N 2p": 4, "H 1s": 1, "the rest": 5}}, "ground_state": {"method": "r²SCAN+rVV10", "program": "our DFT code", "energy_above_hull_meV_per_atom": 248, "magnetic_order": "none"}, "notes_on_the_results": {"notes": ["What a shell has below the lowest energy that is counted, as in the 2s bands of N, O and F, is left out, so its count can be short. That limit may run through a band here, so the marks and centres of H 1s may depend on it.", "The remaining notes are on the crystal's structure and ground state.", "The crystal's relaxation moved far from the starting structure.", "Its volume ends 5% smaller than in the measured structure from which it began. The calculation leaves out thermal and zero-point expansion.", "In our tests on crystals of molecules, so narrow a gap in r²SCAN+rVV10 was typically 40 to 50% narrower than HSE06's."]}, "run_times": {"this_property": ["Our DFT code, r²SCAN+rVV10 single point with density of states (70 atoms, 36 k-points, 288-point k-mesh for the density of states): 2.9 min on 16 vCPUs (AMD EPYC)."]}}